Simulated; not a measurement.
{"formula": "NaYTe4O10", "space_group": "P4_2/nbc", "property": "relaxed structure and ground state", "method": {"name": "r²SCAN+rVV10", "program": "dft", "spin_orbit_shift_from": {"band gap": "r²SCAN+rVV10+SOC", "formation energy": "r²SCAN+rVV10+SOC"}, "in_general": "The crystal is relaxed with density functional theory in a plane-wave PAW code, using r²SCAN+rVV10, with spin. That is r²SCAN, a meta-GGA functional, with the nonlocal rVV10 term for dispersion forces. DFT starts from a learned potential's guess (PET-MAD or PET-OMat) where that lies near the starting structure, and from the starting structure too where the guess goes far. A few collinear magnetic orders are tried wherever a moment survives, and the relaxation keeps the starting symmetry unless such an order lowers it. All this is at 0 K, for perfectly ordered crystals, without zero-point energy, spin–orbit coupling or a Hubbard U."}, "values": {"volume_Å3_per_atom": 16.58, "density_g_per_cm3": 4.9, "formation_energy_eV_per_atom": -1.732, "cohesive_energy_eV_per_atom": 4.48, "band_gap_eV": 3.73, "least_direct_gap_eV": 3.74, "formation_energy_with_spin_orbit_eV_per_atom": -1.719, "band_gap_with_spin_orbit_eV": 3.69, "magnetic_order": "none"}, "structure": {"origin_choice": 2, "cell": {"a": 8.914, "c": 13.354}, "sites": [["Na", "4c", 0.25, 0.25, 0.25], ["Y", "4a", 0.25, 0.25, 0], ["Te", "16k", 0.0358, 0.5583, 0.1208], ["O", "8j", 0.549, 0.549, 0.25], ["O", "16k", 0.0289, 0.1251, 0.948], ["O", "16k", 0.0926, 0.17, 0.3709]], "relaxed_in": "r²SCAN+rVV10", "starting_structure": "a measured one from the Crystallography Open Database", "before_relaxation": {"space_group": "P4_2/nbc", "origin_choice": 2, "cell": {"a": 8.934, "c": 13.485}, "sites": [["Na", "4c", 0.25, 0.25, 0.25], ["Y", "4a", 0.25, 0.25, 0], ["Te", "16k", 0.0348, 0.5557, 0.1218], ["O", "8j", 0.5466, 0.5466, 0.25], ["O", "16k", 0.03, 0.1254, 0.9464], ["O", "16k", 0.0924, 0.1694, 0.3716]]}}, "measured": ["Measured at 298 K: a = 8.934 Å and c = 13.485 Å (Kim et al., Inorganic Chemistry, 2014; COD 4341953). The relaxed volume is 1.4% smaller. In the measured cell, the relaxed fractional coordinates put every atom within 0.03 Å of its measured place."], "notes_on_the_results": {"notes": ["Relaxed NaYTe₄O₁₀: space group P4_2/nbc, 64 atoms in the primitive cell, 16.58 Å³ per atom, 4.90 g/cm³", "Neighbours: Na has 6 O (4 at 2.25 and 2 at 2.53 Å). Y has 8 O (4 at 2.33 and 4 at 2.37 Å). Te has 4 O (3 at 1.86 to 1.98 and 1 at 2.45 Å) [TeO₃ trigonal pyramid]. O1 has 2 Te at 1.98 Å (135° apart) and 1 Na at 2.53 Å. O2 has 2 Te at 1.88 and 2.45 Å and 1 Y at 2.37 Å. O3 has 1 Te at 1.86 Å, 1 Na at 2.25 Å and 1 Y at 2.33 Å. The shortest Na–Y distance is 3.34 Å.", "Formation energy: −1.732 eV per atom, from bcc Na (space group Im-3m), hcp Y (space group P6_3/mmc, ferromagnetic in r²SCAN+rVV10, unlike the real metal; the moments lower it by about 40 meV per atom), trigonal Te (space group P3_121) and O₂ molecules.", "Magnetism: no moments survive from a start with parallel spins.", "Band gap (r²SCAN+rVV10): 3.73 eV, indirect, from a point near k = (0, 0, 0.22) to Γ. At their nearest, the two edges' k-points lie 0.10 Å⁻¹ apart. The least direct gap is 3.74 eV, at Γ. Here k is in the reciprocal axes of the conventional cell.", "Band gap in r²SCAN+rVV10, with spin–orbit coupling: 3.69 eV, against 3.73 eV without it. With it the least direct gap is 3.70 eV.", "In r²SCAN+rVV10 the coupling raises the formation energy by 0.013 eV per atom, to −1.719."]}, "run_times": {"this_calculation": ["The learned potential PET-MAD, first guess at the structure, which DFT may not use (64 atoms): 19 s on 4 vCPUs (AMD EPYC).", "r²SCAN+rVV10 single point, 2 runs (64 atoms): 16 s (8 k-points, spin-polarised) and 19 s (36 k-points) on 16 vCPUs (AMD EPYC).", "r²SCAN+rVV10 single point (64 atoms, 8 k-points): 22 s on 4 vCPUs (AMD EPYC).", "r²SCAN+rVV10 relaxation (64 atoms, 8 k-points, 7 steps): 28 s on 16 vCPUs (AMD EPYC).", "r²SCAN+rVV10 single point with band energies, 2 runs (64 atoms, 8 k-points): 21 s (bands at 14 k-points) and 2.7 min (bands at 46 k-points) on 16 vCPUs.", "r²SCAN+rVV10+SOC single point with band energies (64 atoms, 8 k-points, bands at 13 k-points): 83 s on 16 vCPUs (AMD EPYC).", "Together these used 91 vCPU-minutes."]}}